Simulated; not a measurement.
{"title": "Diffusion of Ag through TaB₂, by Ta vacancies", "series": ["Ag in conducting borides, oxides and phosphides, on a metal's site", "Guests in TaB₂, on the Ta site"], "method": "Plane-wave PAW DFT in our DFT code, in a neutral periodic cell of the ideal crystal, of fixed size, at 0 K, with no zero-point energy or spin–orbit coupling. The learned potential PET-OMat-S 1.0 proposed starting structures, and gives none of the values. r²SCAN relaxed them with quicker settings: a 2×2×2 k-mesh, a smearing of 0.2 eV, coarser grids, larger cores for a host's late metals, and plane waves that fade out around 390 eV. r²SCAN's energies are single points at those structures, on a 6×6×5 mesh (interpolated from a coarser one) with that cutoff at 450 eV and a search for lower electronic and magnetic states, and are extrapolated from a smearing of 0.1 eV to none. PBEsol, RPBE and optB86b-vdW gave single points on the coarse mesh, with spin only where r²SCAN has moments and with those structures stretched to each one's own lattice, and take r²SCAN's correction for the mesh. HSE06 did likewise at r²SCAN's lattice, for r²SCAN's lowest form and highest saddle alone, though a hybrid on so coarse a mesh is unreliable in a conductor. Tantalum has 13 valence electrons.", "search": "The potential found 16 forms and tried 125 paths between them. r²SCAN then made 22 relaxations, screened the saddles that could matter by single points, and made 11 climbing-image elastic bands, from bent starts. No saddle's vibrations were calculated. The search allows one vacancy, within 5.6 Å of the guest, and at most one host atom on a wrong site, so it leaves out clusters of vacancies. This is diffusion through the perfect lattice, while in a real film grain boundaries are often much faster.", "definitions": "The migration barrier is the highest saddle of the lowest path found on which the guest can travel without end, over the defect's lowest form. The pair has to travel as a whole, so the vacancy must also get round the guest, or leave it and come back. A binding energy is positive where the two attract. The activation energies are the highest saddle over the lone guest on its site, with and without the cost of making the vacancy, and hold at low temperature while few guests are paired. But where a vacancy costs less than the binding energy, most guests on these sites are paired in equilibrium, so the one with equilibrium vacancies counts from the pair, and equals the migration barrier. Clusters aren't allowed for. A guest that prefers another sort of site has to pay that difference too. A removed host atom joins its own pure element (body-centred cubic Ta; α-rhombohedral B), so energies for different sites aren't for one equilibrium. A relaxation volume is by how much the defect would swell the crystal at a fixed shape (which the bulk modulus also assumes), and directions are on the conventional cell's three axes.", "known_errors": "Against measurements, the main method's activation energies with equilibrium vacancies, taken at a pure element's chemical potential or midway between the two and not at these records' narrower limits, were 51% off on average (2.25 eV, and at worst 101% too high, for Mo in MoSi₂) for 10 cases in TiC, ZrC, NbC, NiAl, MoSi₂, TiSi₂, CoSi₂ and TiN, and 9 were too high. That misses our mark for the values. The other functionals erred alike. The cell's size and the search's limits explain a part. The rest, which wasn't tested, is probably that real samples are off stoichiometry, and diffuse by clusters of defects or along boundaries. So diffusion in a real film may be many decades faster. The barrier wasn't checked apart from the other terms. In tests, a final mesh 1.6 times as dense moved 9 barriers by 0.01 eV on average (0.4% of their size, and 0.03 eV at most), and 21 vacancies' formation energies by 0.03 eV on average (1.4% of their size, and 0.13 eV at most). Cells of twice the size moved 14 barriers by 0.09 eV on average (3.0% of their size, and 0.39 eV at most), and 12 vacancies' formation energies by 0.07 eV on average (2.3% of their size, and 0.29 eV at most). VASP in our DFT code's place moved 7 barriers by 0.01 eV on average (0.3% of their size, and 0.02 eV at most), and 4 vacancies' formation energies by 0.01 eV on average (0.3% of their size, and 0.02 eV at most). The search can miss a lower path or form. Of 53 routes that a test searched again, twice as hard and with other potentials, 4 ended with a saddle or a resting form over 0.1 eV lower, and 2 with one that much higher, by up to 23% of the barrier. Binding energies are less sure in proportion. The denser mesh moved 7 of them by 0.03 eV on average (9% of their size, and 0.06 eV at most), and the larger cells moved 10 by 0.04 eV (10%, and 0.14 eV at most).", "doubts": ["Some of these results are doubtful; see the notes after them."], "host": {"name": "TaB₂", "structure": "AlB₂ type", "space_group": "P6/mmm (191)", "r²SCAN lattice constants, Å": [3.09, 3.09, 3.304], "r²SCAN bulk modulus, GPa": 315, "supercell": "192 sites, at least 12.36 Å from their images", "formation energy, eV per atom": {"r²SCAN": -0.68, "PBEsol": -0.71, "RPBE": -0.63, "optB86b-vdW": -0.66}, "r²SCAN mean Bader charges, e": {"Ta": 1.52, "B": -0.76}}, "values": {"migration barrier, eV": {"r²SCAN": 5.72, "PBEsol": 5.88, "RPBE": 5.45, "optB86b-vdW": 5.54, "HSE06": 5.89}, "vacancy's formation energy, eV": {"against pure Ta": {"r²SCAN": 0.17, "PBEsol": 0.76, "RPBE": 0.18, "optB86b-vdW": 0.42}}, "binding energy of the lowest pair, eV": {"r²SCAN": 0.18, "PBEsol": 0.11, "RPBE": 0.12, "optB86b-vdW": 0.1}, "activation energy at a fixed concentration of vacancies, eV": {"r²SCAN": 5.55, "PBEsol": 5.76, "RPBE": 5.33, "optB86b-vdW": 5.44}, "r²SCAN binding energy of a pair 5.35 Å apart, partly with the quicker settings, eV": 0.01, "the path's highest hop that moves the guest": {"in which": "the guest moves 1.59 Å", "its top over the lowest pair, eV": {"r²SCAN": 0.26, "PBEsol": 0.32, "RPBE": 0.27, "optB86b-vdW": 0.27}}, "directions": "That barrier is for travel within the (0 0 1) plane or any equivalent. A vacancy that goes further than 5.6 Å from the guest wasn't tried, and might open more directions at that barrier.", "migration barrier in all three dimensions (an upper bound), eV": {"r²SCAN": 7.92, "PBEsol": 8.28, "RPBE": 7.5, "optB86b-vdW": 7.83}, "agreement": "r²SCAN, PBEsol, RPBE and optB86b-vdW put the migration barrier from 5.45 to 5.88 eV, a spread of 8% of r²SCAN's value."}, "rates": {"about": "Each is log₁₀ of a rate in s⁻¹, as ν exp(−E/kT) with that functional's energy. ν is 4 THz, the frequency in a sine-shaped well of the limiting hop's r²SCAN height, length and mass. That leaves out the entropy and the number of equivalent hops, which can add two or more decades, and an error of 0.1 eV is 0.75 decades at 400 °C.", "one pair's passages over the highest saddle": {"100 °C": {"r²SCAN": -64.7, "PBEsol": -66.8, "RPBE": -61.1, "optB86b-vdW": -62.2}, "400 °C": {"r²SCAN": -30.3, "PBEsol": -31.4, "RPBE": -28.2, "optB86b-vdW": -28.9}, "800 °C": {"r²SCAN": -14.3, "PBEsol": -15.0, "RPBE": -13.0, "optB86b-vdW": -13.4}}}, "the lowest form, in r²SCAN": {"form": "The guest lies off the sites, 0.75 Å from the nearest. Empty sites: Ta (0.7 Å from the guest), Ta (2.3 Å from the guest).", "guest's nearest atoms' distances, Å": {"B": [2.16, 2.16, 2.16, 2.16, 2.54, 2.54, 2.55, 2.55]}, "guest's Bader charge, e": 0.21, "guest's Bader volume, Å³": 13.9, "guest's moment, μB": 0.0, "relaxation volume, Å³": 0.3, "atoms around the guest (x y z from it, Å)": "B 1.21 -0.27 -1.77; B 1.21 -0.27 1.77; B -0.38 -1.18 -1.77; B -0.38 -1.18 1.77; B 1.16 1.53 -1.67; B 1.16 1.53 1.67; B -1.91 -0.24 -1.67; B -1.91 -0.24 1.67; Ta 2.74 0.64 0.00; Ta -1.93 -2.06 0.00; B -0.38 2.41 -1.64; B -0.38 2.41 1.64; B -1.90 1.53 -1.64; B -1.90 1.53 1.64; B 2.70 -1.15 -1.62; B 2.70 -1.15 1.63; B -0.36 -2.91 -1.62; B -0.36 -2.91 1.63; Ta -0.38 0.66 -3.36; Ta -0.38 0.66 3.37"}, "the highest saddle, in r²SCAN": {"on a hop in which": "an atom of Ta moves 3.11 Å", "that atom's nearest atoms' distances, Å": {"B": [2.08, 2.08, 2.27, 2.27, 2.5, 2.5, 2.51, 2.51], "Ag": [2.64]}, "guest's nearest atoms' distances, Å": {"B": [2.21, 2.21, 2.35, 2.35, 2.35, 2.35, 2.67, 2.67, 2.67, 2.67], "Ta": [2.64, 2.76, 2.76]}, "guest's Bader charge, e": 0.08, "guest's Bader volume, Å³": 12.6, "guest's moment, μB": 0.0, "relaxation volume, Å³": 6.5, "atoms around the guest (x y z from it, Å)": "B 0.00 1.31 -1.78; B 0.00 1.31 1.79; B -1.54 0.36 -1.74; B 1.54 0.36 -1.74; B -1.54 0.36 1.74; B 1.54 0.36 1.74; Ta 0.00 -2.64 0.00; B 1.49 -1.49 1.65; B -1.49 -1.49 1.65; B 1.49 -1.49 -1.65; B -1.49 -1.49 -1.65; Ta -1.59 2.25 0.00; Ta 1.59 2.25 0.00; Ta -3.01 -0.58 0.00; Ta 3.01 -0.58 0.00; B 0.00 -2.31 -2.06; B 0.00 -2.31 2.06; Ta 0.00 -0.50 -3.44; Ta 0.00 -0.50 3.44; B 0.00 3.07 -1.67; B 0.00 3.07 1.67"}, "path": {"about": "Energies here are r²SCAN's with the quicker settings, over form A, which is the lowest with the final ones. These hops can be repeated without end, and each round advances the guest by 1.55 Å along [1 1 0] on average.", "forms": {"A": {"energy, eV": 0.0, "form": "The guest lies off the sites, 0.75 Å from the nearest. Empty sites: Ta (0.7 Å from the guest), Ta (2.3 Å from the guest)."}}, "hops": [{"from": "A", "to": "A", "in which": "an atom of Ta moves 3.11 Å", "top, eV": 5.66}, {"from": "A", "to": "A", "in which": "the guest moves 1.59 Å", "top, eV": 0.25}]}, "notes_on_the_results": {"doubts": ["In r²SCAN this ideal crystal would gain by forming vacancies at any chemical potentials, so a real one probably differs from it, and nothing is given for an equilibrium.", "A host atom's hop limits the path, and atoms can take wrong sites well under its top. Cycles with two host atoms on wrong sites weren't tried, so the barrier is an upper bound."]}, "run_times": ["r²SCAN relaxation of the perfect supercell, in our DFT code (192 atoms): 106 s on 16 vCPUs (AMD EPYC).", "r²SCAN single points at the full cutoff, on the fine mesh with a search for lower electronic states, and on the coarse mesh, in our DFT code, 2 runs (191 to 192 atoms): 583 to 619 s each on 16 vCPUs (AMD EPYC).", "single points in PBEsol, RPBE, optB86b-vdW, in our DFT code, 2 runs (191 to 192 atoms): 155 to 169 s each on 8 vCPUs (AMD EPYC).", "relaxations of a reference crystal or molecule in each functional, in our DFT code, 8 runs (1 to 36 atoms): 5 to 37 s each on 8 vCPUs (AMD EPYC, Intel Xeon).", "a search for forms and paths with the learned potential PET-OMat-S 1.0, which only proposes structures (191 atoms): 4,052 s on 8 vCPUs (Intel Xeon).", "a stretch of the search for the lowest path, which is many r²SCAN relaxations and elastic bands, in our DFT code (191 atoms): 529 s on one H100.", "r²SCAN single points at the full cutoff, on the fine mesh with a search for lower electronic states, and on the coarse mesh, in our DFT code, 5 runs (191 to 192 atoms): 33 to 78 s each on one H100.", "single points in PBEsol, RPBE, optB86b-vdW, in our DFT code, 2 runs (191 to 192 atoms): 15 to 27 s each on one H100.", "single points in HSE06, in our DFT code (191 atoms): 73 s on one H100.", "a search for single sites' forms with the learned potential PET-OMat-S 1.0, which only proposes structures, 2 runs (191 to 192 atoms): 102 to 785 s each on 4 vCPUs (AMD EPYC).", "r²SCAN relaxations of one site, in our DFT code, 2 runs (191 to 192 atoms): 107 to 214 s each on 8 vCPUs (AMD EPYC)."]}